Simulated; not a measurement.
{"formula": "Cs2Au3Sb4", "space_group": "Fmmm", "property": "Bader charges", "method": {"name": "r²SCAN+rVV10, with Bader's analysis of the density", "program": "our DFT code", "known_error": "In our tests on over 100 crystals, our DFT code's and VASP's mean charges of an element differed by 0.01 e in the median, and by about 0.3 e at most, in perchlorates, where our DFT code's match a calculation with all the electrons."}, "notes": ["A Bader charge is not an oxidation state: in a salt it's usually smaller, and in an alloy it also counts how the atoms share the space.", "Our own script averages the atoms' charges, and gives any maximum of the density on a bond between two like atoms of a non-metal or metalloid to those atoms.", "Electrons between the atoms, as in an electride, count as an atom's unless the density has a maximum there.", "The values leave out spin–orbit coupling."], "structure": {"cell": {"a": 7.325, "b": 12.71, "c": 13.141}, "sites": [["Cs", "8i", 0, 0, 0.3589], ["Au", "4a", 0, 0, 0], ["Au", "8e", 0.25, 0.25, 0], ["Sb", "16m", 0, 0.1709, 0.1272]], "relaxed_in": "r²SCAN+rVV10", "starting_structure": "a calculated one from the Open Quantum Materials Database"}, "values": {"mean_charges_e": {"Cs": 0.76, "Au": -0.67, "Sb": 0.13}, "mean_basin_volumes_Å3": {"Cs": 38.5, "Au": 29.1, "Sb": 35.4}}, "ground_state": {"method": "r²SCAN+rVV10", "program": "our DFT code", "energy_above_hull_meV_per_atom": 34, "magnetic_order": "none"}, "run_times": {"this_property": ["Our DFT code, r²SCAN+rVV10 single point with Bader charges (9 atoms, 7×7×7 k-mesh): 20 s on 16 vCPUs (Intel Xeon)."]}}